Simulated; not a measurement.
{"material": "amorphous Zr₈₃Hf₁₇ oxide", "family": "optical oxide films and glasses", "design": {"base": "Zr", "second": "Hf", "second_percent": 17, "third": null, "third_percent": 0, "fourth": null, "fourth_percent": 0}, "nominal_atomic_percent": {"Hf": 5.67, "O": 66.67, "Zr": 27.67}, "method": "One cell of this glass, which learned potentials quenched from the melt and DFT then relaxed. One cell's values scatter about the glass's. Springs kept the hot anions from pairing. So fast a quench leaves more disorder than a real glass has, and the composition may really crystallise or unmix. VASP then calculated the cells in r²SCAN+rVV10 at one k-point, without spin. A cell counts as relaxed if no force is over 0.15 eV/Å. A learned potential proposes how the ions follow a strain or a field, and directions in which it slides are pinned. That can leave one cell's modulus a fifth too high. The moduli are Voigt's averages, an upper bound. Neighbours are counted within 1.32 times the cation's usual distance to its three nearest anions, and their means are over the cations. The mean bond length averages each kind of bond's median. The formation energy is from the elements' crystals and molecules, whose runs had their own cutoff and k-meshes, with no correction. The electrons' responses are plain r²SCAN's. The spectrum is of independent electrons on a finer mesh, with the empty bands raised by HSE06's shift. Tauc's line is fitted where α is 30,000 to 200,000 per cm, and no gap is given where it ends well below the cells' lowest transitions. The index is at 633 nm, from ε∞ in a finite field, with that spectrum's dispersion.", "check_against_measurements": {"summary": "Against measurements on dense films and bulk glasses of oxides and oxynitrides, this method's mean error, and its root-mean-square error in a change, were: density 1% low and 5% (45 cases); Young's modulus 18% low and 21% (29 cases); index 1% high and 3% (34 cases); dielectric constant κ 3% low and 37% (76 cases); Tauc gap 13% low and 23% (31 cases, and 1 with no value). Over amorphous materials of all sorts, they were 1% high and 2% for 50 bond lengths, and 1% high and 13% for 53 coordination numbers. No formation energy or thermal conductivity was compared.", "properties": {"density": {"bar": "met", "least_change_taken_as_resolved": "12%"}, "Young's modulus": {"bar": "missed, with an error in a change of 21% (23% among films), against a bar of 11% and 64% for predicting no change", "least_change_taken_as_resolved": "26%"}, "refractive index": {"bar": "missed, with an error in a change of 4.1% among films, against a bar of 3.5% and 19% for predicting no change", "least_change_taken_as_resolved": "7%"}, "dielectric constant κ": {"bar": "missed, with an error in a change of 37% (45% among films), against a bar of 15% and 90% for predicting no change", "least_change_taken_as_resolved": "57%"}, "Tauc gap": {"bar": "missed, with an error in a change of 23%, against a bar of 9% and 39% for predicting no change", "least_change_taken_as_resolved": "26%"}, "mean bond length": {"bar": "missed, with an error in a change of 2.7% among films, against a bar of 2% and 22% for predicting no change", "least_change_taken_as_resolved": "4%"}, "mean coordination number": {"bar": "missed, with an error in a change of 13% (15% among films), against a bar of 10% and 69% for predicting no change", "least_change_taken_as_resolved": "17%"}}}, "known_limit": "In the comparison with measurements, five of nine films with much La or Zr had a calculated κ of 1.6 to 1.8 times the measured one, though two of LaLuO₃ had a third too little. So a rise in κ that comes from adding either may not be real.", "atoms_in_the_cell": {"Hf": 6, "O": 68, "Zr": 28}, "density_g_per_cm3": 6.308, "youngs_modulus_gpa": 147.736, "mean_coordination": 6.794, "mean_bond_length_angstrom": 2.137, "formation_energy_ev_per_atom": -3.677, "static_dielectric_constant": 25.267, "refractive_index": 2.2, "tauc_gap_ev": 5.127, "bulk_modulus_gpa": 116.365, "shear_modulus_gpa": 57.333, "electronic_dielectric_constant": 4.673, "hse06_gap_between_levels_at_gamma_ev": 5.188, "failures": [], "structure_from_the_learned_potential": {"cubic_cell_side_angstrom": 10.765, "positions_angstrom": {"Hf": [[3.604, 10.218, 7.887], [3.824, 10.169, 0.735], [9.126, 2.481, 6.314], [10.621, 1.269, 3.553], [0.708, 10.607, 6.527], [5.379, 7.936, 2.899]], "O": [[2.695, 9.835, 6.128], [1.175, 3.601, 8.186], [3.571, 8.455, 9.073], [9.04, 8.124, 4.09], [7.706, 10.348, 9.687], [5.554, 5.248, 0.275], [9.551, 0.57, 5.236], [10.543, 0.273, 10.166], [10.424, 1.212, 7.709], [10.565, 2.793, 10.146], [7.85, 6.833, 0.109], [8.307, 8.721, 7.664], [0.888, 9.883, 3.226], [7.365, 6.718, 5.711], [3.79, 5.168, 9.12], [4.934, 8.366, 0.767], [6.256, 3.406, 3.322], [10.476, 8.272, 9.998], [9.353, 5.376, 2.617], [2.148, 4.625, 5.528], [0.691, 1.396, 1.707], [10.717, 7.704, 1.969], [8.935, 6.226, 8.346], [2.476, 6.884, 0.001], [7.143, 8.883, 2.609], [4.966, 7.778, 4.832], [3.939, 3.286, 6.944], [0.235, 2.841, 5.201], [0.096, 5.248, 0.198], [0.814, 3.93, 2.292], [3.319, 3.202, 3.497], [2.289, 1.259, 7.335], [10.617, 6.341, 5.393], [6.08, 6.909, 8.834], [3.887, 6.507, 2.639], [9.424, 2.827, 3.138], [9.353, 10.756, 2.541], [3.617, 6.535, 6.696], [8.378, 1.778, 0.594], [4.765, 2.848, 1.356], [5.293, 9.012, 7.379], [2.561, 2.656, 10.384], [1.543, 0.9, 4.786], [5.611, 0.402, 0.964], [5.186, 0.791, 7.765], [6.652, 6.21, 2.747], [7.001, 10.141, 5.677], [6.103, 3.296, 9.233], [1.414, 9.859, 8.324], [3.101, 4.61, 1.158], [7.1, 2.697, 5.7], [6.349, 4.827, 7.084], [9.016, 3.476, 8.095], [1.918, 9.371, 0.524], [7.776, 1.38, 7.688], [8.807, 9.1, 0.836], [8.51, 4.345, 10.5], [1.077, 6.266, 8.333], [4.395, 9.693, 2.89], [6.982, 0.66, 3.154], [4.956, 5.151, 4.634], [3.288, 0.335, 9.757], [1.349, 6.063, 3.49], [10.624, 8.851, 6.022], [3.211, 0.822, 2.138], [8.943, 4.396, 5.438], [2.393, 8.144, 4.358], [4.177, 1.112, 4.742]], "Zr": [[9.151, 7.249, 6.429], [1.549, 8.052, 9.348], [4.369, 3.62, 10.288], [5.858, 2.685, 7.301], [1.39, 1.46, 9.181], [8.161, 10.018, 4.179], [5.011, 4.731, 2.4], [10.421, 4.692, 9.063], [7.206, 5.172, 9.262], [6.884, 10.284, 7.619], [7.555, 0.005, 1.2], [8.482, 7.179, 2.054], [2.725, 2.546, 5.419], [2.877, 10.155, 4.127], [5.199, 1.534, 2.972], [9.674, 3.544, 1.234], [2.526, 4.967, 7.555], [9.033, 1.5, 9.429], [8.555, 8.29, 9.693], [4.492, 6.95, 10.192], [0.069, 9.825, 1.137], [6.935, 4.636, 4.95], [0.399, 7.929, 4.007], [1.497, 5.88, 1.453], [2.364, 2.655, 1.71], [5.566, 7.109, 6.701], [3.216, 6.287, 4.645], [10.618, 4.604, 4.198]]}}, "structure_relaxed_by_dft": {"cubic_cell_side_angstrom": 10.746, "positions_angstrom": {"Hf": [[3.603, 10.214, 7.866], [3.813, 10.152, 0.732], [9.11, 2.482, 6.303], [10.606, 1.248, 3.555], [0.694, 10.586, 6.52], [5.368, 7.929, 2.884]], "O": [[2.676, 9.802, 6.131], [1.168, 3.599, 8.16], [3.571, 8.449, 9.056], [9.034, 8.106, 4.073], [7.681, 10.329, 9.665], [5.553, 5.235, 0.261], [9.523, 0.566, 5.234], [10.512, 0.265, 10.148], [10.394, 1.213, 7.693], [10.548, 2.777, 10.111], [7.84, 6.784, 0.114], [8.287, 8.708, 7.633], [0.885, 9.873, 3.221], [7.364, 6.698, 5.685], [3.773, 5.165, 9.117], [4.916, 8.351, 0.778], [6.253, 3.39, 3.298], [10.439, 8.257, 9.961], [9.339, 5.367, 2.634], [2.132, 4.612, 5.518], [0.659, 1.437, 1.7], [10.721, 7.678, 1.945], [8.92, 6.218, 8.343], [2.469, 6.888, 0.001], [7.132, 8.865, 2.607], [4.967, 7.757, 4.82], [3.921, 3.295, 6.952], [0.244, 2.821, 5.2], [0.109, 5.223, 0.202], [0.82, 3.937, 2.296], [3.315, 3.183, 3.496], [2.281, 1.267, 7.307], [10.617, 6.338, 5.386], [6.089, 6.919, 8.827], [3.882, 6.494, 2.629], [9.415, 2.819, 3.155], [9.338, 10.722, 2.533], [3.626, 6.52, 6.684], [8.373, 1.765, 0.6], [4.747, 2.831, 1.347], [5.278, 9.001, 7.367], [2.544, 2.651, 10.37], [1.529, 0.88, 4.794], [5.592, 0.404, 0.958], [5.174, 0.804, 7.743], [6.644, 6.193, 2.746], [6.948, 10.136, 5.65], [6.096, 3.282, 9.219], [1.408, 9.88, 8.329], [3.109, 4.607, 1.141], [7.092, 2.698, 5.67], [6.335, 4.83, 7.064], [8.992, 3.471, 8.083], [1.907, 9.364, 0.516], [7.755, 1.383, 7.661], [8.777, 9.06, 0.829], [8.507, 4.316, 10.493], [1.068, 6.272, 8.316], [4.404, 9.694, 2.891], [6.968, 0.654, 3.144], [4.957, 5.13, 4.617], [3.289, 0.343, 9.739], [1.363, 6.053, 3.493], [10.612, 8.831, 6.012], [3.18, 0.809, 2.134], [8.944, 4.393, 5.444], [2.403, 8.132, 4.341], [4.162, 1.11, 4.747]], "Zr": [[9.145, 7.223, 6.422], [1.541, 8.06, 9.338], [4.352, 3.598, 10.264], [5.855, 2.699, 7.279], [1.376, 1.455, 9.164], [8.137, 10.001, 4.174], [5.021, 4.723, 2.375], [10.402, 4.691, 9.052], [7.195, 5.151, 9.283], [6.863, 10.267, 7.596], [7.535, 10.745, 1.193], [8.469, 7.149, 2.058], [2.703, 2.533, 5.443], [2.873, 10.134, 4.126], [5.175, 1.525, 2.967], [9.68, 3.49, 1.235], [2.517, 4.976, 7.543], [9.002, 1.503, 9.398], [8.513, 8.256, 9.666], [4.486, 6.942, 10.162], [0.05, 9.801, 1.121], [6.941, 4.632, 4.911], [0.409, 7.913, 3.997], [1.496, 5.889, 1.451], [2.365, 2.666, 1.717], [5.577, 7.09, 6.688], [3.223, 6.271, 4.634], [10.611, 4.592, 4.194]]}}, "run_times": ["melt and quench on the learned potential PET-MAD-S 1.6 (with VASP's single points, to correct its pressure), 6 runs (99 to 102 atoms): 4,863 to 7,827 s each on 4 vCPUs (AMD EPYC).", "r²SCAN+rVV10 relaxation in VASP, 6 runs (99 to 102 atoms): 268 to 1,756 s each on 16 vCPUs (AMD EPYC, Intel Xeon).", "r²SCAN response to a field in VASP, 4 runs (99 to 102 atoms): 1,008 to 2,651 s each on 16 vCPUs (AMD EPYC, Intel Xeon).", "r²SCAN+rVV10 force constants in VASP, 4 runs (99 to 102 atoms): 640 to 883 s each on 16 vCPUs (AMD EPYC).", "r²SCAN+rVV10 elastic constants in VASP, 6 runs (99 to 102 atoms): 757 to 1,436 s each on 16 vCPUs (AMD EPYC, Intel Xeon).", "HSE06 levels in VASP, 4 runs (99 to 102 atoms): 168 to 373 s each on 16 vCPUs (AMD EPYC, Intel Xeon).", "r²SCAN optical spectrum in VASP, 4 runs (99 to 102 atoms): 708 to 1,038 s each on 16 vCPUs (AMD EPYC)."]}